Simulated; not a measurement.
{"formula": "CsCl5", "space_group": "C2/m", "property": "orbital make-up of the electronic states", "method": {"name": "r²SCAN+rVV10, with Löwdin's projections of the states", "program": "our DFT code", "known_error": "In our tests on 61 crystals, our DFT code and VASP agreed within 0.05 eV on a centre and 1 point on a share nine times in ten, but another choice of orbitals often changes a share by 10 to 60% of itself, and typically moves a centre by 0.1 eV, or by 0.3 for an early metal's d and 0.7 for a metal's p."}, "notes": ["Our DFT code projects the states on free atoms' orbitals, made orthogonal by Löwdin's method, and our own script averages over energy, so counts and shares are approximate.", "A shell's centre is the mean energy of the middle 80% of its filled states, over all its element's atoms, and its marks are the means around their 10% and 90% points. Its count includes its share of the bonds, so a formally empty shell has one too.", "Energies are from the valence-band top, and states are counted down to −17 eV. A shell may have gaps between its marks, so its centre is a mean and needn't be a level. Weight in a distant band can pull a mark far out, and the centre too.", "The shares of the highest filled and the lowest empty state are means over any states that are degenerate with them. Those within 0.3 eV can differ, since a flatter band nearby can outweigh that state.", "The rest of the states lies in shells that aren't named, such as most elements' outer s, or in no orbital, as between the atoms. Most metals' empty p shells aren't projected on, so their neighbours' counts and shares take in part of that weight.", "The empty d shell of Cs isn't projected on, so the other atoms' shares take in part of that weight.", "These states are calculated without spin–orbit coupling, which would split Cs 5p.", "The remaining notes are on the crystal's structure and ground state.", "DFT overbinds the Cl₃⁻ ion. In our test of the free ion, Cl⁻ and Cl₂ bind by 1.07 eV in CCSD(T), but by 1.50 in r²SCAN and 1.29 in HSE06. So a crystal that holds it can seem more stable than it is, by about that difference for each ion. In our tests on three salts of Br₃⁻ and I₃⁻, which are measured from the solid halogens, r²SCAN and HSE06 differed by under 0.1 eV, against 0.6 to 0.7 for those of F₃⁻.", "The gap of a halide in r²SCAN+rVV10 is typically 25 to 35% too narrow, by our tests."], "values": {"filled_shells": {"Cs 5p": {"electrons_per_atom": 6.0, "centre_eV": -6.35, "lower_mark_eV": -6.4, "upper_mark_eV": -6.1}, "Cl 3p": {"electrons_per_atom": 5.1, "centre_eV": -2.04, "lower_mark_eV": -5.1, "upper_mark_eV": -0.3}}, "shares_within_0.3_eV_of_the_valence_band_top_percent": {"Cl 3p": 99, "the rest": 1}, "shares_within_0.3_eV_of_the_conduction_band_bottom_percent": {"Cl 3p": 92, "the rest": 8}, "shares_of_the_highest_filled_state_percent": {"Cl 3p": 99, "the rest": 1}, "shares_of_the_lowest_empty_state_percent": {"Cl 3p": 90, "the rest": 10}}, "structure": {"cell": {"a": 9.228, "b": 6.572, "c": 7.313, "beta": 125.8}, "sites": [["Cs", "2a", 0, 0, 0], ["Cl", "2c", 0, 0, 0.5], ["Cl", "4i", 0.2833, 0, 0.8272], ["Cl", "4i", 0.4417, 0, 0.5841]], "relaxed_in": "r²SCAN+rVV10", "starting_structure": "a calculated one from the Alexandria database"}, "ground_state": {"method": "r²SCAN+rVV10", "program": "our DFT code", "energy_above_hull_meV_per_atom": 0, "magnetic_order": "none"}, "notes_on_the_results": {"notes": ["The highest energy at which Cs 5p holds most of the states is −6.22 eV, and the next band begins 0.80 eV above that.", "The remaining notes are on the crystal's structure and ground state.", "The crystal's relaxation began in space group Cm with 6 atoms in the primitive cell, and ended within 0.03 Å of the higher symmetry of space group C2/m."]}, "run_times": {"this_property": ["Our DFT code, r²SCAN+rVV10 single point with density of states (6 atoms, 5×5×5 k-mesh, 12×12×12 k-mesh for the density of states): 24 s on 16 vCPUs (AMD EPYC)."]}}